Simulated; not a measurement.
{"formula": "CoNiGa3", "space_group": "Imma", "property": "plasma frequency and Fermi velocity", "method": {"name": "r²SCAN", "program": "The DFT code and BoltzTraP2 26.3.1", "known_error": "In our tests on 28 metals, its plasma frequencies missed the measured ones by 13% in the median and were mostly too high, most of all in the magnets Fe and FeSn, at 1.7 and 2.6 times the measured."}, "notes": ["BoltzTraP2 interpolated the bands from 901 irreducible k-points. The sums over the Fermi surface are at 300 K, without spin–orbit coupling. The plasma frequency is Drude's, unscreened. All electrons are taken to have one mean free path λ, which isn't calculated. Correlations that make electrons heavier are left out.", "These are the figures of the magnetic order that is given, and can change much with that order.", "The remaining notes are on the crystal's structure and ground state.", "r²SCAN puts the magnetic metals Cr, Fe and Co too low in energy beside many of their compounds, so one that has been made can seem unstable, most of all where that element is among its competing phases.", "r²SCAN can give a metal moments that are too large, or that the real one lacks, and can choose the wrong order."], "structure": {"cell": {"a": 3.991, "b": 11.335, "c": 11.974}, "sites": [["Co", "4e", 0, 0.25, 0.0026], ["Co", "4e", 0, 0.25, 0.3341], ["Ni", "8h", 0, 0.0027, 0.6777], ["Ga", "8h", 0, 0.1202, 0.5046], ["Ga", "8h", 0, 0.1225, 0.1594], ["Ga", "8h", 0, 0.1284, 0.8431]], "relaxed_in": "r²SCAN", "starting_structure": "a calculated one from the Alexandria database"}, "values": {"plasma_frequency_eV": 3.27, "rms_fermi_velocity_1e5_m_per_s": 4.15, "resistivity_times_mean_free_path_1e-16_ohm_m2": 20.8, "lowest_plasma_frequency_eV": 2.48, "highest_plasma_frequency_eV": 4.44, "resistivity_times_mean_free_path_along_best_axis_1e-16_ohm_m2": 11.1, "resistivity_times_mean_free_path_along_worst_axis_1e-16_ohm_m2": 38.2}, "ground_state": {"method": "r²SCAN", "program": "dft", "energy_above_hull_meV_per_atom": 34, "magnetic_order": "antiferromagnetic"}, "notes_on_the_results": {"notes": ["The plasma frequency is 4.44 eV along a, 2.48 along b and 2.48 along c, with a root mean square of 3.27. On their own k-mesh, these sums have 0.32 states per eV and atom at the Fermi level.", "The resistivity times λ is 11.1 × 10⁻¹⁶ Ω m² along a, 36.0 along b and 38.2 along c, with a harmonic mean of 20.8."]}, "run_times": {"this_property": ["r²SCAN single point with band energies, 9 runs (20 atoms, 324 k-points, spin-polarised): from 2.2 min (bands at 300 k-points) to 6.8 min (bands at 320 k-points) on 16 vCPUs, summing to 41 min.", "BoltzTraP2, band interpolation and Boltzmann transport, 4 runs (20 atoms, 22 bands): from 4 s (60 irreducible k-points) to 15 s (901 irreducible k-points) on 4 vCPUs, summing to 30 s.", "Together these used 11 vCPU-hours."]}}